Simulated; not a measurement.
{"formula": "La2CoSn4", "space_group": "Amm2", "property": "magnetic ground state among collinear orders", "method": {"name": "r²SCAN", "program": "dft", "known_error": "On metals of V to Ni other than oxides and halides in our tests, it told rightly whether a magnet has a net moment or is an antiferromagnet in 82 of 96, made strong magnets' net moments 14% too large on average, and gave moments to 13 of 22 that have no magnetic order. Its competing phases and elements may have used any of our builds. Put on one zero, their energies agreed within 0.13 meV per atom in nine of ten, but about one magnetic run in fifty ended in another state."}, "notes": ["The moments are spins alone, and a site's is that within a sphere whose radius is about 0.4 of its atom's shortest bond.", "The values with spin–orbit coupling rest on a further run, with no atom moved and the spins started along c. All the others leave it out.", "r²SCAN puts the magnetic metals Cr, Fe and Co too low in energy beside many of their compounds, so one that has been made can seem unstable, most of all where that element is among its competing phases.", "Plain r²SCAN's moments in the antiferromagnetic metals that we tested were about right where the measured ones are large, but 1 to 2 μB too high where those are about 2 μB or less. Plain r²SCAN also gives moments, small or large, to many metals that have no magnetic order."], "caution": "Some of these results are doubtful; see the notes after them.", "structure": {"cell": {"a": 4.536, "b": 4.572, "c": 17.931}, "sites": [["La", "2a", 0, 0, 0], ["La", "2b", 0.5, 0, 0.211], ["Co", "2a", 0, 0, 0.7958], ["Sn", "2a", 0, 0, 0.3623], ["Sn", "2a", 0, 0, 0.6541], ["Sn", "2b", 0.5, 0, 0.551], ["Sn", "2b", 0.5, 0, 0.8605]], "relaxed_in": "r²SCAN", "starting_structure": "a calculated one from the Materials Project"}, "values": {"magnetic_order": "antiferromagnetic", "kind_of_order_is_decided_in_this_method": true, "net_moment_μB_per_formula_unit": 0.0, "site_moments_μB": {"Co": [1.32, -1.32]}, "with_spin_orbit": {"sizes_of_spin_moments_μB": {"Co": 1.32}}, "without_it_on_the_same_k_points": {"sizes_of_spin_moments_μB": {"Co": 1.32}}, "list_of_orders": [{"order": "the ground state's order (spins opposed in none of the Co–Co pairs at 4.54 Å, all at 4.59 Å and half at 9.16 Å)", "energy_meV_per_magnetic_atom": -17.8}, {"order": "spins opposed in all of the Co–Co pairs at 4.54 Å, none at 4.59 Å and none at 9.16 Å", "energy_meV_per_magnetic_atom": -12.1}, {"order": "spins opposed in all of the Co–Co pairs at 4.54 Å, none at 4.59 Å and all at 9.16 Å", "energy_meV_per_magnetic_atom": -0.8}, {"order": "parallel spins", "energy_meV_per_magnetic_atom": 0}]}, "ground_state": {"method": "r²SCAN", "program": "dft", "energy_above_hull_meV_per_atom": 6}, "notes_on_the_results": {"notes": ["By their coarse meshes of k-points, the list's energies can be several meV off.", "Spins are parallel out to 4.54 Å, and opposed in all of the Co–Co pairs at 4.57 Å and in all at 6.44 Å. The spins form alternating (011) layers, 4.4 Å apart.", "This is the lowest state found from seven collinear starts. The list's distances and energies, per Co, are from rougher runs with fewer k-points, on the structure relaxed from parallel spins. With the two compared states relaxed and with the full k-points, this state lies 23 meV per Co below parallel spins. The list leaves out further states, from +18.9 up.", "In its magnetic order, a distortion shifts atoms by up to 0.03 Å, which is averaged out in the structure that is given."]}}